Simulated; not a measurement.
{"formula": "RbLu(SeO4)2", "space_group": "P-3", "property": "band gap", "method": {"name": "HSE06, without phonons or spin–orbit coupling, but for the values that name the coupling", "program": "dft"}, "notes": ["HSE06's band edges were sought on its k-mesh, at points where the ground state's bands lie at or near their edges, and where its own levels pointed to a narrower gap. So a place that symmetry doesn't fix is usually taken from those bands, and is only rough.", "Coordinates of k are in the reciprocal axes of the conventional cell."], "values": {"band_gap_eV": 6.1, "gap_type": "indirect, but nearly direct", "valence_top_at": "near k = (0.34, 0.31, 0.13)", "conduction_bottom_at": "Γ", "least_direct_gap_eV": 6.12, "least_direct_gap_at": "Γ", "band_gap_with_spin_orbit_eV": 6.05}, "structure": {"cell": {"a": 5.331, "c": 8.469}, "sites": [["Rb", "1a", 0, 0, 0], ["Lu", "1b", 0, 0, 0.5], ["Se", "2d", "1/3", "2/3", 0.2732], ["O", "2d", "1/3", "2/3", 0.0827], ["O", "6g", 0.0713, 0.3546, 0.3412]], "relaxed_in": "r²SCAN", "starting_structure": "a guess, made by putting other elements into another crystal's structure, and relaxing or resizing it with learned potentials"}, "ground_state": {"method": "r²SCAN", "program": "dft", "energy_above_hull_meV_per_atom": 0, "band_gap_eV": 4.77, "magnetic_order": "none"}, "notes_on_the_results": {"notes": ["The gap with spin–orbit coupling is HSE06's, less the 0.05 eV that the coupling takes from the gap in r²SCAN on this structure."], "on_the_method": {"known_error": "In our tests on 19 crystals other than halides to which it gave over 6 eV, HSE06 missed the measured gap, mostly an edge of absorption, by 0.65 eV on average, and was usually too narrow."}}, "run_times": {"this_property": ["HSE06 single point with band energies (12 atoms, 24 k-points, bands at 1 k-point): 12 s on 16 vCPUs (Intel Xeon).", "r²SCAN+SOC single point with band energies (12 atoms, 48 k-points, with a search for the band edges over many further k-points): 16 s on 16 vCPUs (Intel Xeon).", "Together these used 7.5 vCPU-minutes.", "Of these, the runs added for a study of the band edges with spin–orbit coupling (methods run: r²SCAN+SOC) used 4.3 vCPU-minutes.", "A calculation may also rest on runs that weren't added for it."]}}